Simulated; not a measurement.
{"formula": "La4Mg3Fe", "space_group": "P4/mmm", "property": "magnetic ground state among collinear orders", "method": {"name": "r²SCAN", "program": "dft", "known_error": "On metals of V to Ni other than oxides and halides in our tests, it told rightly whether a magnet has a net moment or is an antiferromagnet in 82 of 96, made strong magnets' net moments 14% too large on average, and gave moments to 13 of 22 that have no magnetic order. Its competing phases and elements may have used any of our builds. Put on one zero, their energies agreed within 0.13 meV per atom in nine of ten, but about one magnetic run in fifty ended in another state."}, "notes": ["The moments are spins alone, and a site's is that within a sphere whose radius is about 0.4 of its atom's shortest bond.", "A label such as La1 counts that element's sites, in the structure's order.", "r²SCAN puts the magnetic metals Cr, Fe and Co too low in energy beside many of their compounds, so one that has been made can seem unstable, most of all where that element is among its competing phases.", "Plain r²SCAN's moments in the antiferromagnetic metals that we tested were about right where the measured ones are large, but 1 to 2 μB too high where those are about 2 μB or less. Plain r²SCAN also gives moments, small or large, to many metals that have no magnetic order."], "caution": "Some of these results are doubtful; see the notes after them.", "structure": {"cell": {"a": 3.837, "c": 16.215}, "sites": [["La", "2g", 0, 0, 0.1293], ["La", "2g", 0, 0, 0.3953], ["Mg", "1c", 0.5, 0.5, 0], ["Mg", "2h", 0.5, 0.5, 0.2595], ["Fe", "1d", 0.5, 0.5, 0.5]], "relaxed_in": "r²SCAN", "starting_structure": "a guess, made by putting other elements into a known structure and scaling its cell"}, "values": {"magnetic_order": "antiferromagnetic", "kind_of_order_is_decided_in_this_method": null, "net_moment_μB_per_formula_unit": 0.0, "site_moments_μB": {"La1": [0.14, -0.14], "La2": [0.19, -0.19], "Fe": [2.82, -2.82]}, "list_of_orders_from_another_structure_or_filling": [{"order": "the ground state's order (spins opposed in none of the Fe–Fe pairs at 3.84 Å and all at 16.15 Å)", "energy_meV_per_magnetic_atom": -10.8}, {"order": "spins opposed in none of the Fe–Fe pairs at 3.84 Å and half at 16.15 Å", "energy_meV_per_magnetic_atom": -2.6}, {"order": "parallel spins", "energy_meV_per_magnetic_atom": 0}, {"order": "spins opposed in half of the Fe–Fe pairs at 3.84 Å and none at 16.15 Å", "energy_meV_per_magnetic_atom": 97}, {"order": "spins opposed in all of the Fe–Fe pairs at 3.84 Å and all at 16.15 Å", "energy_meV_per_magnetic_atom": 180}]}, "ground_state": {"method": "r²SCAN", "program": "dft", "energy_above_hull_meV_per_atom": 100}, "notes_on_the_results": {"notes": ["By their coarse meshes of k-points, the list's energies can be several meV off.", "The runs in the list of orders had another structure, spin state or filling of the orbitals than the ground state, so their energies don't measure the coupling of its spins.", "The crystal's relaxation moved far from the starting structure.", "Spins are parallel out to 15.82 Å, and opposed in all of the Fe–Fe pairs at 16.21 Å and in none at 16.28 Å. The spins form alternating (001) layers, 16.2 Å apart.", "This is the lowest state found from 12 collinear starts. The list's distances and energies, per Fe, are from rougher runs with fewer k-points, on the structure to which parallel spins first relaxed. With the two compared states relaxed and with the full k-points, this state lies 7.4 meV per Fe below parallel spins. The list leaves out further states, from +100 up.", "Parallel spins end 73 meV per Fe lower from a later start than from their first one, which may come from another structure, other moments or another filling of the orbitals.", "In its magnetic order, a distortion strains the crystal by up to 0.2%, which is averaged out in the structure that is given.", "The search for the ground state has two passes, and its times and messages cover both. That descent is used where it ends clearly lower. The competing phases had no such descent, so a magnetic one may have a lower state too, which would raise the crystal against it. Other runs, those with parallel spins too, may have ended in higher fillings of the orbitals with no warning, so the differences between the magnetic orders can be off either way.", "The filling of the orbitals can lower the symmetry, and so split sites and k-points that would be equivalent. The space group, polarity and names of k-points here are those of the structure with any slight distortion averaged out. To within 0.01 Å, the relaxed atoms themselves have the space group Cmmm."]}}